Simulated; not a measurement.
{"formula": "Cu8ZnGe2", "space_group": "Immm", "property": "Bader charges", "method": {"name": "r²SCAN, with Bader's analysis of the density", "program": "our DFT code", "known_error": "In our tests on over 100 crystals, our DFT code's and VASP's mean charges of an element differed by 0.01 e in the median, and by about 0.3 e at most, in perchlorates, where our DFT code's match a calculation with all the electrons."}, "notes": ["A Bader charge is not an oxidation state: in a salt it's usually smaller, and in an alloy it also counts how the atoms share the space.", "Our own script averages the atoms' charges, and gives any maximum of the density on a bond between two like atoms of a non-metal or metalloid to those atoms.", "Electrons between the atoms, as in an electride, count as an atom's unless the density has a maximum there."], "structure": {"cell": {"a": 3.842, "b": 6.493, "c": 11.292}, "sites": [["Cu", "4g", 0, 0.2768, 0], ["Cu", "4i", 0, 0, 0.1588], ["Cu", "8l", 0, 0.2322, 0.3416], ["Zn", "2b", 0, 0.5, 0.5], ["Ge", "4j", 0.5, 0, 0.3233]], "relaxed_in": "r²SCAN", "starting_structure": "a calculated one from the Alexandria database"}, "values": {"mean_charges_e": {"Cu": 0.01, "Zn": 0.21, "Ge": -0.13}, "mean_basin_volumes_Å3": {"Cu": 12.3, "Zn": 12.0, "Ge": 15.2}}, "ground_state": {"method": "r²SCAN", "program": "our DFT code", "energy_above_hull_meV_per_atom": 61, "magnetic_order": "none"}, "run_times": {"this_property": ["Our DFT code, r²SCAN single point with Bader charges (11 atoms, 648 k-points): 72 s on 4 vCPUs (Intel Xeon)."]}}